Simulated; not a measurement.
{"formula": "Pd5AlSb", "space_group": "P4/mmm", "property": "plasma frequency and Fermi velocity", "method": {"name": "r²SCAN", "program": "The DFT code and BoltzTraP2 26.3.1", "known_error": "In our tests on 28 metals, its plasma frequencies missed the measured ones by 13% in the median and were mostly too high, most of all in the magnets Fe and FeSn, at 1.7 and 2.6 times the measured."}, "notes": ["BoltzTraP2 interpolated the bands from 440 irreducible k-points. The sums over the Fermi surface are at 300 K, without spin–orbit coupling. The plasma frequency is Drude's, unscreened. All electrons are taken to have one mean free path λ, which isn't calculated. Correlations that make electrons heavier are left out."], "caution": "The crystal's structure or ground state is in some doubt; see the notes after the results.", "values": {"plasma_frequency_eV": 4.42, "rms_fermi_velocity_1e5_m_per_s": 6.82, "resistivity_times_mean_free_path_1e-16_ohm_m2": 18.6, "lowest_plasma_frequency_eV": 4.26, "highest_plasma_frequency_eV": 4.5, "resistivity_times_mean_free_path_along_best_axis_1e-16_ohm_m2": 17.5, "resistivity_times_mean_free_path_along_worst_axis_1e-16_ohm_m2": 21.4}, "structure": {"cell": {"a": 4.037, "c": 6.927}, "sites": [["Pd", "1a", 0, 0, 0], ["Pd", "4i", 0, 0.5, 0.2869], ["Al", "1b", 0, 0, 0.5], ["Sb", "1c", 0.5, 0.5, 0]], "relaxed_in": "r²SCAN", "starting_structure": "a calculated one from the Alexandria database"}, "ground_state": {"method": "r²SCAN", "program": "dft", "energy_above_hull_meV_per_atom": 78, "magnetic_order": "none"}, "notes_on_the_results": {"notes": ["The plasma frequency is 4.50 eV in the ab plane and 4.26 along c, with a root mean square of 4.42. On their own k-mesh, these sums have 0.26 states per eV and atom at the Fermi level.", "The resistivity times λ is 17.5 × 10⁻¹⁶ Ω m² in the ab plane and 21.4 along c, with a harmonic mean of 18.6.", "The remaining notes are on the crystal's structure and ground state.", "Another structure of this formula, one from OQMD in space group P4/mmm too but with its atoms arranged differently, lies 58 meV per atom below the crystal."]}, "run_times": {"this_property": ["r²SCAN single point with band energies, 2 runs (7 atoms, 384 k-points): 9 s (bands at 75 k-points) and 9 s (bands at 180 k-points) on 4 vCPUs (AMD EPYC).", "r²SCAN single point with band energies, 3 runs (7 atoms, 384 k-points): from 6 s (bands at 320 k-points) to 12 s (bands at 440 k-points) on 16 vCPUs, summing to 28 s.", "BoltzTraP2, band interpolation and Boltzmann transport, 3 runs (7 atoms, 5 bands): from 11 s (75 irreducible k-points) to 12 s (440 irreducible k-points) on 4 vCPUs, summing to 35 s.", "Together these used 11 vCPU-minutes."]}}